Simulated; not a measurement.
{"formula": "CuIn2S4", "space_group": "Fd-3m", "property": "optical response and colour of a metal", "method": {"name": "r²SCAN", "program": "dft", "known_error": "In our tests on 21 metals, its reflectance near 633 nm missed the measured one by 4 percentage points in the median, but by 19 to 28 in copper, TiN and AuAl₂, and in an earlier test by 38 in VN."}, "notes": ["The spectrum is that of independent particles, without local fields or spin–orbit coupling. The free electrons' damping isn't calculated, but taken as 0.1 eV. The transitions between bands are smeared by 0.1 eV, and their lifetimes, which would smooth peaks and dips, are left out.", "A reflectance is a flat surface's at normal incidence, and the colour is that of its mirror reflection in daylight. They and ε are means over polarisations. The film is free-standing and has that mean ε, and the sunlight is AM1.5G. The sphere is far smaller than the wavelength, and a value for a range is a mean over photon energy.", "The lowest plasmon is taken as the first energy at which ε₁ rises through zero with an ε₂ under 2, or under 5 if that zero is sharp. The strongest peak of energy loss can lie far higher."], "values": {"unscreened_plasma_energy_of_free_electrons_eV": 2.16, "lowest_plasmon_eV": 1.43, "interband_onset_eV": null, "width_of_clear_window_above_plasmon_eV": 1.1, "reflectance_percent": {"450 nm": 20, "550 nm": 15, "633 nm": 10, "650 nm": 10}, "permittivity_at_633_nm": {"ε1": 3.7, "ε2": 0.69}, "interband_ε2": {"0.5 eV": 21, "0.75 eV": 5.0, "1 eV": 5.2, "1.25 eV": 1.5, "1.5 eV": 0.84, "2 eV": 0.57, "3 eV": 1.9, "5 eV": 8.2}, "colour_CIELAB": {"L*": 45, "a*": -5, "b*": -11, "C*": 12}, "sunlight_absorbed_by_an_opaque_piece_percent": 69, "daylight_through_a_10_nm_film_percent": 88, "absorption_of_a_small_sphere_in_water_um2_per_um3": {"400 to 700 nm": 3.2, "700 to 1350 nm": 20}, "mean_interband_ε2_from_800_to_2500_nm": 4.8}, "structure": {"origin_choice": 2, "cell": {"a": 10.52}, "sites": [["Cu", "8a", 0.125, 0.125, 0.125], ["In", "16d", 0.5, 0.5, 0.5], ["S", "32e", 0.2512, 0.2512, 0.2512]], "relaxed_in": "r²SCAN", "starting_structure": "a calculated one from the Materials Project"}, "ground_state": {"method": "r²SCAN", "program": "dft", "energy_above_hull_meV_per_atom": 66, "magnetic_order": "none"}, "notes_on_the_results": {"notes": ["With the transitions between bands, the lowest plasmon lies at 1.43 eV, where the mean ε₁ rises through zero and ε₂, with the free electrons' part, is 1.1.", "Up to 8 eV, the mean ε₂ of the transitions between bands has local peaks of 9.3 at 4.6 eV and 9.5 at 6.4 eV. It is already over 1 at 0.3 eV, the lowest energy that is looked at, so no onset is given. But it falls under 1 higher up. Counting only energies below 5 eV, it stays there longest from 1.40 eV, and that stretch ends at 2.53 eV. It stays under 1 from the plasmon up to 2.53 eV, which is a clear window of 1.10 eV.", "Between 0.5 and 5 eV, a small sphere of it in water absorbs with its most prominent peak at 1.24 eV, where its cross-section for each volume is 67 μm² per μm³ and ε is −3.0 + 1.8i. The sphere's plasmon needs ε₁ near −3.5 and a small ε₂."]}, "run_times": {"this_property": ["r²SCAN single point with independent-particle optics (14 atoms, 6×6×6 k-mesh, 153 bands, k·p interpolation between the k-points): 55 s on 4 vCPUs (Intel Xeon)."]}}